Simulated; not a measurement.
{"formula": "Ag3TcBr7", "space_group": "Cm", "property": "refractive index and optical absorption", "method": {"name": "r²SCAN+rVV10 by independent particles, moved to HSE06's gap, without excitons, local fields, phonons or spin–orbit coupling", "program": "dft", "known_error": "We have no test on magnets, and in our tests on 54 other crystals with direct gaps over 1.2 eV, it missed the refractive index measured below the gap by 3% on average."}, "notes": ["In a magnet one shift for all transitions is crude, and those within an ion's own shell, which colour many such crystals, are missing.", "The onsets share the error of HSE06's gap. In our one test on a magnet of a 4d or 5d metal HSE06's gap was about 2 eV wider than the measured one, and in 44 magnetic insulators of 3d metals it missed by 0.7 eV on average.", "The remaining notes are on the crystal's structure and ground state.", "Without a U, the gap in r²SCAN+rVV10 of a compound with moments on an open d shell can be several times too narrow.", "r²SCAN+rVV10 can choose the wrong magnetic order, or give one to a crystal that really has none."], "caution": "The crystal's structure or ground state is in some doubt; see the notes after the results.", "structure": {"cell": {"a": 10.602, "b": 9.144, "c": 6.579, "beta": 103.08}, "sites": [["Ag", "2a", 0, 0, 0], ["Ag", "4b", 0.0124, 0.2233, 0.6249], ["Tc", "2a", 0.6202, 0, 0.2112], ["Br", "2a", 0.1643, 0, 0.7478], ["Br", "2a", 0.4749, 0, 0.4743], ["Br", "2a", 0.7405, 0, 0.928], ["Br", "4b", 0.2558, 0.3024, 0.4117], ["Br", "4b", 0.4671, 0.195, 0.0215]], "relaxed_in": "r²SCAN+rVV10", "starting_structure": "a calculated one from the Alexandria database"}, "values": {"refractive_index_at_long_wavelengths": 2.36, "electronic_permittivity": 5.58, "refractive_index_at_589_nm": 3.04, "refractive_index_at_589_nm_by_polarisation": {"at 33° from c": 2.78, "at 46° from a": 3.05, "along b": 3.28}, "birefringence_at_long_wavelengths": 0.151, "birefringence_at_589_nm": 0.497, "abbe_number": null, "onset_of_direct_absorption_at_1_per_μm_eV": 2.0, "onset_above_band_gap_eV": 0.04, "onset_of_direct_absorption_at_10_per_μm_eV": 2.25, "direct_absorption_at_589_nm_per_μm": 8.2, "efficiency_of_an_ideal_solar_cell_0.5_μm_thick_by_direct_absorption_percent": 22.6}, "ground_state": {"method": "r²SCAN+rVV10", "program": "dft", "energy_above_hull_meV_per_atom": 76, "magnetic_order": "antiferromagnetic"}, "notes_on_the_results": {"notes": ["Every transition is moved up by 0.79 eV, which makes the least direct gap 1.96 eV, as in HSE06. That is also its band gap.", "The transition across r²SCAN+rVV10's least direct gap is weak: its Kane energy 2|p|²/m is 0.07 eV, as a mean over polarisations. No transition at that point up to 3.0 eV higher has a mean Kane energy of 1 eV.", "The polarisations' onsets lie close together: their spread, from where one reaches 1 per μm to where all do, is 0.07 eV.", "Up to 9 eV, the mean ε₂, smoothed by 0.1 eV, has 5 peaks, of which the lowest in energy and the most prominent are 4.1 at 2.4 eV, 4.2 at 3.1 eV, 3.8 at 3.7 eV and 3.9 at 4.8 eV.", "Light of 589 nm lies above the direct gap, so the index there is the real part of a complex one, which we haven't tested and which can change fast with the wavelength. The mean index doesn't rise from 656 nm to 486, where it is 2.75 and 2.48, so it has no Abbe number.", "Sunlight (AM1.5G) offers 15.6 mA/cm² above the band gap of 1.96 eV, of which a film 500 nm thick on a mirror, with no reflection at its front, absorbs 14.8. With only the radiative loss of a perfect absorber with that gap, a film's efficiency would be 22.6%.", "The remaining notes are on the crystal's structure and ground state.", "The crystal's relaxation moved far from the starting structure."]}, "run_times": {"this_property": ["HSE06 single point with band energies (22 atoms, 16 k-points, bands at 4 k-points, spin-polarised): 1.8 min on 32 vCPUs (Intel Xeon).", "r²SCAN+rVV10 single point with independent-particle optics (22 atoms, 72 k-points, 36-point k-mesh for the optics, 241 bands, k·p interpolation between the k-points, spin-polarised): 3.2 min on 16 vCPUs (Intel Xeon).", "r²SCAN+rVV10 single point with independent-particle optics (22 atoms, 72 k-points, 1 k-point for the optics, 44 empty bands, spin-polarised): 2.3 min on 16 vCPUs (Intel Xeon).", "Together these used 2.4 vCPU-hours."]}}